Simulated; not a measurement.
{"formula": "LaNi5P2", "space_group": "Immm", "property": "relaxed structure and formation energy", "method": {"name": "r²SCAN", "program": "dft", "known_error": "On compounds other than oxides and halides in our tests, it missed measured formation enthalpies by 0.06 eV per atom and volumes by 1.6% on average. Its competing phases and elements may have used any of our builds. Put on one zero, their energies agreed within 0.13 meV per atom in nine of ten, but about one magnetic run in fifty ended in another state."}, "notes": ["A learned potential took the relaxation's first steps, and DFT finished it. No distortion of lower symmetry was looked for, except any that an order of spins or orbitals brings, so the crystal may be unstable against one.", "The hull is built from a list of measured and predicted phases of these elements, in the same method. Most of those were relaxed by a learned potential and then loosely by DFT, which in a few left the potential's cell as it was.", "In our tests the cohesive energies of 22 transition metals missed by 0.4 eV per atom on average, and a compound carries its elements' errors in proportion.", "The states at the Fermi level are averaged over about 0.1 eV.", "A label such as Ni1 counts that element's sites, in the structure's order.", "The formation energy is relative to double hcp La, ferromagnetic fcc Ni and black P (measured enthalpies usually start from red P or else from white P, which lies higher).", "Our list of phases has no other structure of this formula, so none was compared."], "values": {"formation_energy_eV_per_atom": -0.702, "energy_above_hull_meV_per_atom": 23, "cohesive_energy_eV_per_atom": 4.95, "band_gap_eV": 0.0, "states_at_fermi_level_per_eV_per_atom": 0.71, "unenhanced_sommerfeld_coefficient_mJ_per_K2_per_mol_of_atoms": 1.68, "density_g_per_cm3": 7.59, "volume_Å3_per_atom": 13.52, "magnetic_order": "none", "dimensions_of_bonding": 3, "is_polar": false, "nearest_neighbours_Å": {"Ni–P": 2.15, "La–P": 3.02}, "neighbours": {"La": "4 P at 3.02 Å, 14 Ni (8 at 3.09, 2 at 3.20 and 4 at 3.31 Å) and 2 La at 3.75 Å [4 more P at 3.85 Å]", "Ni1": "2 P at 2.15 Å (180° apart), 8 Ni at 2.64 Å and 2 La at 3.20 Å", "Ni2": "3 P (1 at 2.21 and 2 at 2.34 Å), 6 Ni at 2.40 to 2.86 Å and 3 La (2 at 3.09 and 1 at 3.31 Å)", "P": "7 Ni (1 at 2.15, 2 at 2.21 and 4 at 2.34 Å) and 2 La at 3.02 Å"}, "lowest_mixture_of_other_formulas": [{"formula": "La2Ni12P5", "space_group": "P2_1/m", "share_of_atoms": 0.792, "formation_energy_eV_per_atom": -0.715, "structure_is_from": "the Materials Project"}, {"formula": "LaNiP", "space_group": "P6_3/mmc", "share_of_atoms": 0.125, "formation_energy_eV_per_atom": -1.277}, {"formula": "Ni", "share_of_atoms": 0.083}], "energy_above_that_mixture_meV_per_atom": 23}, "structure": {"cell": {"a": 3.746, "b": 6.393, "c": 9.032}, "sites": [["La", "2a", 0, 0, 0], ["Ni", "2d", 0.5, 0, 0.5], ["Ni", "8l", 0, 0.1874, 0.3415], ["P", "4j", 0.5, 0, 0.262]], "relaxed_in": "r²SCAN", "before_relaxation": {"source": "a calculated one from the Alexandria database", "space_group": "Immm", "cell": {"a": 3.769, "b": 6.465, "c": 9.053}, "sites": [["La", "2a", 0, 0, 0], ["Ni", "2d", 0.5, 0, 0.5], ["Ni", "8l", 0, 0.1879, 0.3425], ["P", "4j", 0.5, 0, 0.2605]]}}, "notes_on_the_results": {"notes": ["Through its 4 P, La shares edges with 2 La and 4 Ni, and corners with 20 Ni. Through its 2 P, Ni1 shares corners with 4 La and 12 Ni (Ni–P–Ni 72 to 115°). Through its 3 P, Ni2 shares edges with 1 La and 3 Ni, and corners with 4 La and 12 Ni (Ni–P–Ni 72 to 144°).", "The relaxed crystal is itself among the listed phases, one from Alexandria.", "No lower state came from starting with parallel or opposed spins. The first, coarse run had moments, which died in the relaxation."]}, "run_times": {"relaxation_and_ground_state": ["The learned potential PET-OMat, first guess at the structure, which DFT may not use (8 atoms): 12 s on 4 vCPUs (AMD EPYC).", "r²SCAN single point, 10 runs (8 atoms): from 9 s (288 k-points, light settings) to 24 s (288 k-points, spin-polarised, light settings) on 4 vCPUs (AMD EPYC), summing to 2.8 min.", "r²SCAN single point (16 atoms, 144 k-points, spin-polarised, light settings): 9 s on 16 vCPUs (AMD EPYC).", "r²SCAN relaxation, 2 runs (8 atoms, 360 k-points, spin-polarised, 5 steps): 15 to 16 s each on 16 vCPUs (AMD EPYC).", "r²SCAN single point with band energies (8 atoms, 432 k-points, bands at 354 k-points): 10 s on 16 vCPUs (AMD EPYC).", "Together these used 25 vCPU-minutes."]}}